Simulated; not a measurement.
{"material": "amorphous SiO₂/largely crystalline HfO₂ with an oxide layer of 75% Sn and 25% Sc", "family": "dipole layers between amorphous silica and largely crystalline hafnia", "design": {"dopant": "Sc", "codopant": "Sn", "share": 75}, "added_cations_1e14_per_cm2": {"Sc": 1.81, "Sn": 5.44}, "method": "Learned potentials made this structure. NEP89 quenched the two films, and PET-MAD relaxed them, and then, with every mass set to 25 u, melted the middle of the stack at 5000 K, held it at 3200 K for 4.5 ps, cooled it to 1400 K in 9 ps and then to 100 K, and relaxed it. r²SCAN at 500 eV (PAW, Γ point, dipole correction) then relaxed it for up to 12 steps, towards 0.12 eV/Å. Atoms tagged 0 stayed where the potentials put them, and those tagged 2 moved as one body. The undoped stacks' and crystalline oxides' values were calculated beforehand in the DFT code, with the same PAW files. A threshold shift is the vacuum step of a blank, which is the same stack with a layer of HfO₂, less this stack's.", "check_against_measurements": "This method missed its check: for six elements, differences between mean shifts were 0.32 V off, where 0.25 was allowed and predicting no change gives 0.44. That supports a large change's direction, and not its size. The other quantities are unchecked. Measured with Sc alone, in other stacks: −0.05 V for a whole film of its oxide, with fixed charge taken out (Adachi et al., ECS Transactions 11(4), 157, 2007). No measured shift was compared for Sn.", "limits": "There is no silicon channel, gate metal or fixed charge, and the layer was put at the interface by hand. The potentials have no explicit long-range electrostatics. PET-MAD's energies favour large dipoles more than r²SCAN's do, so it probably exaggerates differences between layers. The slab's free faces can set its gap. The melt's height is fixed by an assumed volume for each oxide, which the added thickness mostly repeats.", "note": "This is one small glass. Its step scatters from glass to glass by 0.6 to 1.2 V, depending on the layer, so only the mean of many is a prediction. A state's shares are as the DFT code divides it among the atoms, and another division would give other shares.", "zero_of_the_shifts": "The blank only adds HfO₂ to HfO₂, which should shift nothing, yet its vacuum step lies 0.26 ± 0.05 V from that of the stack with no layer, for an unknown cause. So the zero of these shifts is unsure by about that much, and those from the blank were mostly more negative than the measured ones. This layer's mean shift is negative from the blank and positive from the stack with no layer, so the calculation doesn't show which way it moves a threshold.", "threshold_shift_of_all_cells_V": {"mean": -0.063, "standard_error": 0.071, "cells": 120, "mean_from_the_stack_with_no_layer": 0.221}, "r2SCAN": {"vacuum_step_hafnia_less_silica_eV": -1.655, "slab_gap_eV": 2.511, "highest_filled_state_shares": {"Si": 0.01, "O": 0.65, "Hf": 0.03, "Sn": 0.31, "Sc": 0.0}, "lowest_empty_state_shares": {"Si": 0.03, "O": 0.55, "Hf": 0.06, "Sn": 0.33, "Sc": 0.03}, "threshold_shift_V": 0.175, "largest_force_left_eV_per_angstrom": 0.109, "dopants": {"Sc": {"effective_coordination_number": 5.05, "oxygen_bond_angstrom": 2.07, "share_of_its_oxygens_on_Si": 0.27, "share_of_its_oxygens_on_Hf": 0.55}, "Sn": {"effective_coordination_number": 4.44, "oxygen_bond_angstrom": 2.035, "share_of_its_oxygens_on_Si": 0.59, "share_of_its_oxygens_on_Hf": 0.44}}, "Si_O_Si_bridges": 39, "oxygens_on_one_Si": 18, "O_O_bonds": 1}, "structure_from_the_learned_potentials": {"cell_angstrom": [10.5, 10.5, 29.0], "elements": "Si O Si O O O O O O Si O O Si O O O Si O O O Si O O O Si O O O O O Si O Si Si Si Si Si Si O O O O O Si Si O O O Si O O Si O Si Si O O Si O Si O O O O Si O O O O O Si O O Hf O O O O O O O O Hf Hf O Hf O O Hf O O O O O O O O O Hf Hf Hf Hf Hf Hf Hf O Hf O O O O O Hf Hf Hf Hf O O O Hf O O O Hf O O O Hf O O O O O Hf Hf O O O O Hf O Hf O O Sn O O O O O Sc Sc Sn O O Sn O O O O Sn O O Sn O Sn O", "tags": "00101001100001000111111100000101000011100011011011010110011001000110111021122122111211212121211222121211122111121121221122221122221212211212122111111111111111111111111", "positions_angstrom": [[4.132, 8.754, 5.819], [2.688, 8.373, 5.118], [8.384, 1.83, 13.67], [7.721, 10.191, 6.181], [5.908, 7.19, 11.091], [3.812, 10.216, 6.427], [1.936, 1.716, 5.938], [4.227, 2.777, 10.163], [5.382, 9.761, 10.586], [5.612, 3.394, 6.531], [0.353, 2.418, 8.028], [10.269, 0.332, 6.534], [8.254, 7.881, 8.355], [9.248, 3.033, 10.141], [8.756, 3.938, 7.79], [3.432, 5.638, 8.238], [9.342, 2.672, 8.621], [2.418, 1.041, 10.878], [0.554, 6.885, 18.253], [6.619, 2.331, 10.507], [4.723, 8.287, 10.794], [2.504, 5.087, 12.058], [7.261, 5.729, 14.176], [1.508, 6.162, 9.869], [0.407, 1.832, 6.489], [3.043, 1.366, 8.207], [9.001, 9.326, 8.338], [4.945, 4.82, 6.108], [0.233, 7.231, 5.439], [7.946, 7.08, 9.704], [9.237, 6.753, 5.878], [3.635, 7.849, 9.632], [8.638, 3.799, 6.163], [2.546, 6.866, 8.863], [3.883, 5.871, 6.683], [1.753, 7.31, 5.965], [1.506, 4.816, 10.821], [5.82, 5.088, 14.154], [5.429, 3.769, 15.013], [9.83, 2.774, 5.662], [2.514, 5.866, 5.787], [5.71, 3.415, 8.136], [0.517, 9.09, 15.214], [2.662, 0.935, 12.527], [7.04, 8.724, 5.962], [2.412, 7.415, 14.334], [1.975, 2.13, 13.343], [8.46, 1.379, 8.143], [5.663, 3.395, 9.725], [8.966, 2.917, 12.618], [4.424, 7.41, 6.708], [6.983, 6.078, 10.577], [5.634, 8.903, 5.157], [1.963, 9.024, 14.473], [9.142, 3.984, 11.452], [9.16, 6.843, 7.5], [8.917, 5.226, 5.45], [2.799, 2.144, 9.708], [3.889, 8.177, 12.191], [3.354, 1.25, 6.639], [6.888, 8.104, 7.483], [9.558, 0.822, 14.184], [7.098, 3.296, 5.866], [4.581, 2.198, 6.127], [8.854, 0.055, 7.293], [2.106, 10.014, 13.212], [6.035, 1.44, 16.453], [1.863, 7.658, 7.584], [6.009, 4.95, 9.956], [3.735, 2.023, 16.008], [5.164, 2.83, 16.275], [8.114, 7.74, 5.215], [9.149, 1.562, 23.828], [6.772, 8.458, 18.545], [8.033, 5.063, 20.183], [6.34, 1.559, 23.878], [9.15, 5.064, 23.826], [8.05, 8.532, 20.275], [1.41, 3.311, 22.067], [3.905, 8.56, 23.829], [5.528, 6.692, 18.037], [0.131, 3.41, 18.032], [1.517, 8.638, 18.658], [10.444, 10.309, 23.455], [5.344, 1.664, 19.65], [4.199, 3.301, 19.677], [3.9, 1.567, 23.824], [5.33, 4.991, 19.918], [7.777, 1.561, 22.355], [5.33, 8.506, 20.028], [3.941, 6.81, 21.869], [0.08, 8.588, 20.083], [9.156, 8.562, 23.829], [0.057, 4.738, 11.504], [3.039, 9.29, 15.716], [3.897, 5.064, 23.83], [6.339, 5.06, 23.88], [3.935, 3.318, 21.869], [6.876, 5.108, 18.44], [5.194, 6.811, 23.455], [3.603, 7.097, 16.167], [2.529, 5.062, 22.353], [9.371, 3.278, 19.766], [9.512, 6.795, 19.794], [4.243, 6.801, 19.716], [6.66, 3.311, 22.066], [10.447, 6.811, 23.451], [5.514, 10.138, 18.181], [0.185, 3.882, 15.337], [8.092, 1.463, 20.204], [2.816, 1.507, 20.214], [9.186, 3.31, 21.872], [1.486, 4.997, 18.342], [1.499, 1.582, 18.418], [7.777, 5.061, 22.355], [4.232, 10.381, 19.812], [9.189, 10.309, 21.871], [1.09, 5.062, 23.876], [3.171, 7.574, 18.085], [9.387, 10.274, 19.775], [1.09, 1.56, 23.882], [6.346, 8.562, 23.881], [6.663, 10.31, 22.063], [5.19, 3.311, 23.453], [5.324, 8.673, 15.973], [8.066, 10.026, 18.292], [6.665, 6.812, 22.068], [5.197, 10.309, 23.453], [1.413, 10.311, 22.067], [3.94, 10.308, 21.872], [0.088, 1.541, 19.849], [9.19, 6.812, 21.869], [2.672, 3.233, 18.331], [2.532, 8.562, 22.355], [2.526, 1.562, 22.356], [8.974, 1.436, 17.008], [2.76, 5.254, 19.976], [1.416, 6.813, 22.061], [8.023, 5.171, 11.44], [10.44, 3.31, 23.455], [2.95, 10.476, 18.153], [7.782, 8.561, 22.356], [1.097, 8.56, 23.878], [2.768, 8.69, 20.252], [4.422, 0.061, 16.511], [1.246, 1.421, 16.334], [7.856, 2.738, 14.888], [8.104, 6.879, 18.347], [5.15, 5.001, 12.688], [8.008, 5.049, 16.644], [7.066, 1.294, 18.312], [1.829, 2.903, 15.109], [8.359, 6.811, 15.503], [4.273, 0.967, 12.776], [0.298, 10.16, 18.022], [9.072, 3.362, 16.334], [7.895, 3.248, 18.344], [6.711, 8.429, 16.355], [7.234, 0.891, 12.982], [5.302, 3.675, 17.673], [10.174, 0.236, 15.969], [1.836, 3.463, 9.944], [4.73, 6.225, 14.76], [3.676, 6.375, 12.897], [0.037, 5.016, 19.932], [5.844, 0.898, 11.626], [2.567, 5.473, 16.644]]}, "structure_after_r2SCAN": {"cell_angstrom": [10.5, 10.5, 29.0], "elements": "Si O Si O O O O O O Si O O Si O O O Si O O O Si O O O Si O O O O O Si O Si Si Si Si Si Si O O O O O Si Si O O O Si O O Si O Si Si O O Si O Si O O O O Si O O O O O Si O O Hf O O O O O O O O Hf Hf O Hf O O Hf O O O O O O O O O Hf Hf Hf Hf Hf Hf Hf O Hf O O O O O Hf Hf Hf Hf O O O Hf O O O Hf O O O Hf O O O O O Hf Hf O O O O Hf O Hf O O Sn O O O O O Sc Sc Sn O O Sn O O O O Sn O O Sn O Sn O", "tags": "00101001100001000111111100000101000011100011011011010110011001000110111021122122111211212121211222121211122111121121221122221122221212211212122111111111111111111111111", "positions_angstrom": [[4.132, 8.754, 5.819], [2.688, 8.373, 5.118], [8.264, 1.902, 13.647], [7.721, 10.191, 6.181], [5.899, 7.28, 11.061], [3.812, 10.216, 6.427], [1.936, 1.716, 5.938], [4.174, 2.82, 10.144], [5.33, 9.834, 10.554], [5.612, 3.394, 6.531], [0.353, 2.418, 8.028], [10.269, 0.332, 6.534], [8.254, 7.881, 8.355], [9.209, 3.014, 10.14], [8.756, 3.938, 7.79], [3.432, 5.638, 8.238], [9.342, 2.672, 8.621], [2.344, 1.083, 10.829], [0.452, 7.047, 18.176], [6.556, 2.419, 10.548], [4.698, 8.348, 10.766], [2.367, 5.129, 12.113], [7.123, 5.923, 14.084], [1.499, 6.192, 9.875], [0.407, 1.832, 6.489], [3.043, 1.366, 8.207], [9.001, 9.326, 8.338], [4.945, 4.82, 6.108], [0.233, 7.231, 5.439], [7.942, 7.086, 9.702], [9.237, 6.753, 5.878], [3.626, 7.863, 9.616], [8.638, 3.799, 6.163], [2.546, 6.866, 8.863], [3.883, 5.871, 6.683], [1.753, 7.31, 5.965], [1.438, 4.845, 10.816], [5.701, 5.239, 14.069], [5.34, 3.907, 14.914], [9.83, 2.774, 5.662], [2.514, 5.866, 5.787], [5.71, 3.415, 8.136], [0.413, 9.213, 15.208], [2.559, 1.007, 12.473], [7.04, 8.724, 5.962], [2.265, 7.531, 14.248], [1.891, 2.225, 13.267], [8.46, 1.379, 8.143], [5.609, 3.455, 9.718], [8.889, 2.963, 12.6], [4.424, 7.41, 6.708], [6.926, 6.123, 10.556], [5.634, 8.903, 5.157], [1.825, 9.136, 14.412], [9.067, 4.004, 11.419], [9.16, 6.843, 7.5], [8.917, 5.226, 5.45], [2.752, 2.182, 9.677], [3.85, 8.262, 12.157], [3.354, 1.25, 6.639], [6.888, 8.104, 7.483], [9.426, 0.884, 14.16], [7.098, 3.296, 5.866], [4.581, 2.198, 6.127], [8.854, 0.055, 7.293], [1.956, 10.103, 13.137], [5.92, 1.584, 16.36], [1.863, 7.658, 7.584], [5.923, 5.024, 9.924], [3.624, 2.18, 15.918], [5.058, 2.977, 16.178], [8.114, 7.74, 5.215], [9.07, 1.727, 23.728], [6.68, 8.618, 18.442], [7.948, 5.223, 20.082], [6.261, 1.725, 23.778], [9.071, 5.229, 23.725], [7.966, 8.697, 20.168], [1.331, 3.476, 21.966], [3.826, 8.726, 23.729], [5.428, 6.848, 17.934], [0.052, 3.584, 17.94], [1.416, 8.791, 18.576], [10.365, 10.474, 23.354], [5.256, 1.829, 19.542], [4.119, 3.469, 19.58], [3.821, 1.732, 23.724], [5.251, 5.152, 19.825], [7.698, 1.727, 22.255], [5.244, 8.662, 19.928], [3.862, 6.975, 21.769], [-0.002, 8.754, 20.003], [9.077, 8.728, 23.728], [-0.032, 4.786, 11.447], [2.934, 9.406, 15.627], [3.818, 5.23, 23.729], [6.26, 5.225, 23.779], [3.856, 3.483, 21.769], [6.792, 5.273, 18.339], [5.115, 6.976, 23.355], [3.49, 7.246, 16.092], [2.45, 5.227, 22.253], [9.284, 3.44, 19.666], [9.422, 6.962, 19.696], [4.161, 6.961, 19.622], [6.581, 3.476, 21.965], [10.368, 6.976, 23.35], [5.422, 10.293, 18.08], [0.076, 4.017, 15.231], [8.007, 1.625, 20.096], [2.731, 1.661, 20.108], [9.107, 3.475, 21.771], [1.394, 5.16, 18.258], [1.415, 1.764, 18.322], [7.698, 5.227, 22.254], [4.147, 10.544, 19.712], [9.11, 10.475, 21.771], [1.011, 5.227, 23.776], [3.065, 7.712, 17.998], [9.299, 10.442, 19.679], [1.011, 1.725, 23.782], [6.267, 8.728, 23.78], [6.584, 10.475, 21.963], [5.11, 3.477, 23.352], [5.22, 8.825, 15.876], [7.984, 10.18, 18.186], [6.586, 6.978, 21.968], [5.118, 10.475, 23.353], [1.334, 10.477, 21.966], [3.861, 10.473, 21.772], [0.007, 1.709, 19.754], [9.111, 6.978, 21.768], [2.588, 3.404, 18.242], [2.453, 8.728, 22.255], [2.447, 1.727, 22.255], [8.908, 1.611, 16.969], [2.677, 5.42, 19.886], [1.337, 6.978, 21.961], [7.933, 5.173, 11.412], [10.361, 3.475, 23.355], [2.871, 10.648, 18.037], [7.703, 8.727, 22.256], [1.018, 8.725, 23.778], [2.682, 8.863, 20.15], [4.316, 0.204, 16.41], [1.148, 1.571, 16.241], [7.741, 2.847, 14.84], [8.008, 7.032, 18.248], [5.023, 5.15, 12.608], [7.918, 5.21, 16.532], [6.987, 1.455, 18.202], [1.736, 3.059, 15.005], [8.252, 6.964, 15.389], [4.169, 1.0, 12.751], [0.21, 10.323, 17.954], [8.974, 3.519, 16.241], [7.801, 3.42, 18.244], [6.61, 8.606, 16.254], [7.108, 0.958, 12.983], [5.204, 3.834, 17.569], [10.074, 0.371, 15.935], [1.797, 3.51, 9.933], [4.592, 6.339, 14.698], [3.523, 6.484, 12.851], [-0.05, 5.177, 19.848], [5.744, 0.966, 11.609], [2.438, 5.624, 16.538]]}, "run_times": ["melt and quench of 2 cells with the learned potential PET-MAD, 64 runs (167 atoms): 2,119 to 5,516 s each on 4 vCPUs (AMD EPYC, Intel Xeon).", "r²SCAN relaxation, 127 runs (167 atoms): 116 to 1,240 s each on 16 vCPUs (AMD EPYC, Intel Xeon).", "HSE06 single point, 4 runs (167 atoms): 439 to 842 s each on 16 vCPUs (AMD EPYC, Intel Xeon)."]}